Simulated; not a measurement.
{"step": "Ti(CH3)Cl3* → Ti(CH2)Cl3* + H*", "covered_by": "N(CH3)2*, 5 in the cell, or 3.7 a nm²", "face": "C54-TiSi₂(111)", "about": "Part of a network of reactions for the thermal atomic layer deposition of TiSi2 on itself. The slab was cut from the crystal at rev-vdW-DF2's lattice (a = 4.805, b = 8.267, c = 8.541 Å), and is 6.9 Å thick, with its lowest 42% of atoms held and Si outermost. In rev-vdW-DF2 it had the lowest surface energy of 26 endings of 9 low-index faces that aren't polar, each in its smallest cell, at chemical potentials midway between those of the film's equilibria with its two neighbouring solids. In rev-vdW-DF2's tests of this slab with Cl, CO and an adatom, a finer k-mesh than the energies' moved an energy of adsorption by up to 0.01 eV (1.1%), a wider cell (where the site was the same) by 0.006 eV (0.5%), and more held layers by 0.04 eV (3.5%), where the percentages are of those energies' mean size. The film is taken to be this form of the crystal, though it may grow in another, or be amorphous.", "method": "Plane-wave PAW DFT in our DFT code. rev-vdW-DF2 made the structures and vibrations, from starts that learned potentials proposed, and r²SCAN+rVV10, optB88-vdW and RPBE are single points on those structures. optB88-vdW is close kin to rev-vdW-DF2, so their agreement shows little. RPBE has no dispersion, so it binds large fragments too weakly, to the slab and to each other. A star marks what is adsorbed. Energies are electronic, with no zero-point energy unless they say so. PET-MAD ran with D3 dispersion. The slab is Ti24Si48, with its lowest 30 atoms held, in a cell of 1.36 nm² by 25 Å, with a dipole correction. Its k-mesh is 2×2 shifted for structures and 3×3 for energies, which are extrapolated from a Gaussian smearing of 0.2 eV. Each energy had a search for lower electronic states. rev-vdW-DF2's also tested for a magnet, and the other methods have spin only where it found one. In a bond or a structure the slab's atoms are marked (s) and the layer's (l), and z is from the slab's highest atom under the layer alone. Atoms count as bonded within 1.22 times the sum of their covalent radii plus 0.1 Å, and hollows of different stacking aren't told apart. Wavenumbers are with the slab held still, so by the reduced mass the stretch of a bond to one of its atoms is too low, by up to about half where that atom is much the lighter. The layer is held still too, so the stretch of a heavy atom's bond to one of its light atoms can be several times too low. The layer's copies are spectators, and whatever the equation names is added to them. Every structure has that same count, which stay whole on the slab but are arranged anew, and its energy is taken against the layer alone, as its own search arranged it, which needn't be the lowest way. What is added can squeeze the spectators into the rest of a small cell, which can cost more than on a wide face at this coverage. Only a metal atom that is added, bare or in a complex, may bond to spectators, and not if one of its ligands is their like. Any other bond to one counts as another species, and so as another step. Whether such a layer would form, or last at a process's temperature, isn't tested here. Each reactant and product is at its lowest found, in a cell of its own with the whole layer. But Ti(CH3)Cl3* was sought by landing the free molecule, so a lower form may lie behind a barrier. A path may pass through such a form, and the values still count from the given one.", "the_layer_alone_in_rev-vdW-DF2": {"copies_by_their_bonds": {"N to 1 Si and 1 Ti": 3, "N to 1 Si": 2}}, "search": "The learned potential PET-MAD began 18 scans and 40 guesses with the bonds half made, tried tops in 64 further arrangements of the spectators, and refined the lowest. A further search put DFT's top on the clean face among the spectators. Another search began from a low pose of Ti(CH3)Cl3* that DFT had relaxed. DFT tried only the lowest few paths, and a lower one may exist. Moves between sites, of the spectators too, are taken to be faster than the step.", "known_errors": ["Against 15 barriers of small molecules on Ru, Rh, Ir and NiAl, derived from measurements (three are those of functionals that match molecular beams, one of them RPBE), the mean absolute error was 0.41 eV (46% of the mean size) in rev-vdW-DF2, 0.50 (55%) in r²SCAN+rVV10, 0.35 (39%) in optB88-vdW and 0.16 (18%) in RPBE. On average rev-vdW-DF2 put the 7 from the gas 0.56 eV (77%) too low, the 5 splittings on the surface 0.29 eV (31%) too low and the 3 recombinations 0.28 eV (22%) too high. In rev-vdW-DF2, 29 differences between them of over 0.2 eV (0.87 on average) were 58% off, and 86% had the right sign. So rev-vdW-DF2 missed our pass mark (0.2 eV and 25%, with differences under 50% off and 85% right in sign). RPBE met it. Trends between faces are barely tested. No measured case had a halogen, a precursor or a large ligand, or was on Mo or a silicide.", "In all 26 whole reactions that were checked against tabulated enthalpies (of metal halides, carbonyls and RuO₄), all four methods put the way from the gaseous precursor to the film too far uphill, by a mean 1.6 to 1.9 eV a molecule (47% to 57% of the mean size). Their spread doesn't show this error, and how it's shared among the steps is unknown.", "That check is of clean faces. Among spectators only two values were checked, water's binding among O on Ru and CO's barrier to burning among O on Rh (with 0.44 of a layer, against the measured 0.5), and the mean absolute error was 0.18 eV (20% of the mean size) in rev-vdW-DF2, 0.33 (37%) in r²SCAN+rVV10, 0.18 (21%) in optB88-vdW and 0.27 (30%) in RPBE. These are too few for a pass.", "A lower arrangement may exist. A fragment that is no step's reactant has seldom had such a start.", "Of 161 random states and tops on covered faces, a search twice as long from another seed found one lower by over 0.1 eV for 29 (18%), by 1.12 eV at most, and only a higher one for 25. It found one for 1 of the 2 that had none.", "In 14 random cases with no spin in the narrower cells, VASP's r²SCAN+rVV10 gave the saddles' heights over their two ends within 0.008 eV of this program's on average (1.0% of their mean size), and 0.04 eV at worst."], "outcome": "The top is a saddle that was converged on DFT's forces, with a negative curvature along its mode. DFT relaxations from its two sides gave the structures before and after it. Those could stop at 0.05 eV/Å, so either may be a shelf and no true minimum.", "top_above_the_reactants_eV": {"covered": {"rev-vdW-DF2": 1.34, "r²SCAN+rVV10": 1.27, "optB88-vdW": 1.42, "RPBE": 2.74, "range": "1.47 eV, 87% of their mean size (0.15 eV without RPBE)"}, "clean": {"rev-vdW-DF2": 0.97, "r²SCAN+rVV10": 0.96, "optB88-vdW": 1.08, "RPBE": 1.23}}, "top_above_the_free_molecule_eV": {"covered": {"rev-vdW-DF2": 0.79, "r²SCAN+rVV10": 0.68, "optB88-vdW": 0.68, "RPBE": 2.8, "range": "2.12 eV, 171% of their mean size (0.11 eV without RPBE)", "signs": "agree"}, "clean": {"rev-vdW-DF2": -0.13, "r²SCAN+rVV10": -0.12, "optB88-vdW": -0.06, "RPBE": 1.32}}, "rise_of_the_top_from_the_clean_face_eV": {"rev-vdW-DF2": 0.92, "r²SCAN+rVV10": 0.8, "optB88-vdW": 0.74, "RPBE": 1.48, "range": "0.74 eV, 75% of their mean size (0.18 eV without RPBE)", "signs": "agree"}, "entrance": {"about": "A rough estimate of what it costs to get through the layer. PET-MAD pressed the molecule through the layer onto the slab and lifted it off in several ways, and DFT relaxed only the highest point of the lowest one or two, with the height of its centre held and springs that keep its bonds from stretching far, which can raise it. A point whose layer then moved by over 0.8 Å is passed over, so the easiest way in may be lower. It lay 2.9 Å from the slab. That is no saddle, it includes any rearranging of the layer, and the factor has no entropy. The layer moved by up to 0.6 Å in that relaxation, so a point further in may lie higher.", "above_the_free_molecule_eV": {"rev-vdW-DF2": 0.24, "r²SCAN+rVV10": 0.15, "optB88-vdW": 0.03, "RPBE": 1.89, "range": "1.86 eV, 322% of their mean size (0.21 eV without RPBE)", "signs": "too near zero to tell"}, "°C": [200, 300, 400], "log10_Boltzmann_factor": {"rev-vdW-DF2": [-2.6, -2.2, -1.8], "r²SCAN+rVV10": [-1.6, -1.3, -1.1], "optB88-vdW": [-0.3, -0.2, -0.2], "RPBE": [-20.1, -16.6, -14.1], "range": [19.8, 16.4, 13.9], "range_without_RPBE": [2.3, 2.0, 1.6]}}, "rates": {"about": "By transition-state theory, at kT/h over the highest in free energy of the top and the two sides, with no tunnelling, diffusion or count of equivalent paths. Where two fragments meet, a constant is per site, and is to be multiplied by both coverages. The adsorbate's atoms vibrate harmonically on a rigid slab, with imaginary modes and those under 50 cm⁻¹ raised to that, which understates the entropy of what is loosely bound. They leave out the layer's own vibrations and the entropy of its arrangements. The products apart have no energy here, so no rise to them is counted.", "°C": [200, 300, 400], "forward": {"rev-vdW-DF2_zero_point_change_to_the_top_eV": -0.09, "rev-vdW-DF2_prefactor_over_the_top_at_300_°C_per_s": "8.7e+10", "log10_rate_constant_per_s": {"rev-vdW-DF2": [-2.3, 0.0, 1.6], "r²SCAN+rVV10": [-1.6, 0.6, 2.1], "optB88-vdW": [-3.2, -0.8, 1.0], "RPBE": [-17.3, -12.4, -9.0], "range": [15.7, 13.0, 11.1], "range_without_RPBE": [1.6, 1.4, 1.1]}}, "from_the_gas": {"about": "Of an ideal gas that is trapped at every collision, and then either leaves or takes this step, on 15 sites a nm². It assumes a free way to where the path begins, which may be a ready hole in the layer, so the real chance may be orders of magnitude lower, as by the entrance's factor.", "collisions_per_site_and_s_at_10_Pa": [6200.0, 5600.0, 5200.0], "log10_chance_per_collision_if_the_way_in_is_free": {"rev-vdW-DF2": [-13.0, -11.6, -10.5], "r²SCAN+rVV10": [-11.9, -10.6, -9.7], "optB88-vdW": [-11.9, -10.7, -9.7], "RPBE": [-34.5, -29.3, -25.6], "range": [22.6, 18.7, 15.9], "range_without_RPBE": [1.1, 1.0, 0.8]}}}, "in_rev-vdW-DF2": {"apart": {"Ti(CH3)Cl3*": "it lies clear of the slab", "H*": "H to 1 Si and 1 Ti"}, "along_the_path": {"before": {"eV_against_the_top_on_the_structures_mesh": -0.23, "parting_C2–H3_Å": 1.15, "bonded": "Ti to 1 Si; C to 1 Si and 1 Ti; H to 1 Ti"}, "top": {"eV_against_the_top_on_the_structures_mesh": 0.0, "parting_C2–H3_Å": 1.52, "bonded": "Ti to 1 Si; C to 1 Si and 1 Ti; H to 1 Si and 1 Ti"}, "after": {"eV_against_the_top_on_the_structures_mesh": -0.97, "parting_C2–H3_Å": 3.17, "bonded": "C to 1 Si; H to 1 Si and 1 Ti"}}, "at_the_top": {"bonds_to_the_slab_Å": {"Ti1–Si(s)": [2.63], "C2–Si(s)": [1.95], "C2–Ti(s)": [2.4], "H3–Ti(s)": [1.8], "H3–Si(s)": [1.82]}, "own_bonds_Å": {"Ti1–C2": 2.36, "C2–H4": 1.1, "C2–H5": 1.11, "Ti1–Cl6": 2.22, "Ti1–Cl7": 2.23, "Ti1–Cl8": 2.27}, "bader_charge_e": -1.19, "bader_charges_e": {"Ti1": 1.71, "C2": -0.97, "H3": -0.23, "H4": 0.04, "H5": 0.01, "Cl6": -0.57, "Cl7": -0.58, "Cl8": -0.6}, "work_function_eV": {"the_layer_alone": 3.29, "with_it": 4.23}, "moment_of_the_cell_μB": 0.37, "wavenumbers_cm-1": "933i 44 55 62 83 92 100 122 153 171 193 357 383 419 429 480 522 650 948 1076 1295 1610 2840 3008", "to_the_nearest_spectators_Å": ["H5–H(l) 1.99", "Cl6–H(l) 2.78", "Cl6–H(l) 2.88"], "structure_Å": "Ti1 0.00 0.00 2.57; C2 -1.01 -1.49 1.05; H3 -2.16 -2.31 0.47; H4 -0.40 -2.33 1.39; H5 -1.78 -1.24 1.82; Cl6 -1.54 1.35 3.43; Cl7 1.98 0.97 2.85; Cl8 0.08 -1.76 4.01; Si(s) -0.39 0.01 -0.03; Ti(s) -1.72 -1.86 -1.22; Si(s) -3.39 -3.59 0.07; H(l) -3.39 -1.68 2.89; H(l) -3.94 1.85 2.11; H(l) -2.19 4.05 2.65"}}, "notes": ["Ti(CH3)Cl3* is bound differently on the clean face (Ti to 3 Si and 1 Ti; C to 1 Si; Cl to 1 Si), so the two faces' values are of unlike states."], "doubts": ["Some of these results are doubtful; see the notes after them."], "notes_on_the_results": {"doubts": ["In rev-vdW-DF2 1 of 5 starts of Ti(CH3)Cl3* on the clean face didn't stay as they were. The lowest of those became TiCl3* + CH3*, 0.35 eV below the given state, which may be short-lived."]}, "run_times": ["a search for a fragment's layers with the learned potential PET-MAD (180 atoms): 5,243 s on 16 vCPUs (AMD EPYC).", "anneals by molecular dynamics, and relaxations with a learned potential, and not DFT (117 atoms): 127 s on one shared H100.", "relaxations with a learned potential, and not DFT (117 atoms): 2 s on one shared H100.", "rev-vdW-DF2 relaxation of a slab in our DFT code, 5 runs (117 atoms): 136 to 498 s each on 16 vCPUs (AMD EPYC, Intel Xeon).", "rev-vdW-DF2 single point on a slab in our DFT code, with a search for lower electronic states, 2 runs (117 atoms): 78 to 221 s each on 16 vCPUs (AMD EPYC, Intel Xeon).", "a search for a fragment's poses with the learned potential PET-MAD (80 atoms): 758 s on 16 vCPUs (AMD EPYC).", "a search for a step's saddles with the learned potential PET-MAD, 4 runs (80 to 125 atoms): 1,003 to 2,314 s each on 16 vCPUs (AMD EPYC).", "a search for a fragment's poses among spectators with the learned potential PET-MAD (125 atoms): 1,981 s on 16 vCPUs (Intel Xeon).", "rev-vdW-DF2 search for a saddle and its ends in our DFT code, with the learned potential PET-MAD choosing the steps, 4 runs (125 atoms): 453 to 1,836 s each on 16 vCPUs (AMD EPYC, Intel Xeon).", "r²SCAN+rVV10 single point on a slab in our DFT code, with a search for lower electronic states (117 atoms): 179 s on 16 vCPUs (AMD EPYC).", "optB88-vdW single point on a slab in our DFT code, with a search for lower electronic states (117 atoms): 63 s on 16 vCPUs (AMD EPYC).", "RPBE single point on a slab in our DFT code, with a search for lower electronic states (117 atoms): 45 s on 16 vCPUs (AMD EPYC).", "rev-vdW-DF2 single point on a slab in our DFT code, with a search for lower electronic states (125 atoms): 172 s on 32 vCPUs (AMD EPYC).", "r²SCAN+rVV10 single point on a slab in our DFT code, with a search for lower electronic states (125 atoms): 198 s on 32 vCPUs (AMD EPYC).", "optB88-vdW single point on a slab in our DFT code, with a search for lower electronic states (125 atoms): 122 s on 32 vCPUs (AMD EPYC).", "RPBE single point on a slab in our DFT code, with a search for lower electronic states (125 atoms): 102 s on 32 vCPUs (AMD EPYC).", "rev-vdW-DF2 force constants of an adsorbate by finite differences in our DFT code, 2 runs (125 atoms): 1,340 to 1,732 s each on 16 vCPUs (Intel Xeon)."]}